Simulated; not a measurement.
{"series": "Water molecules in amorphous In–Ga–Zn oxide (In:Ga:Zn = 1:3:6)", "what_changes": "the site", "about": "These values are gathered from the members' own records, and the series may have further members that aren't given here. A pair of members is compared in the methods that have both. The methods disagree on it if two put it in opposite orders, each by more than any stated margin, and it's otherwise too close to tell if one is within that margin. Signs are counted likewise. A percentage is null where the mean size is within the margin. Agreement between methods doesn't show that they're right.", "quantities": [{"quantity": "the formation energy at charge 0, as two hydroxyls, in eV", "methods_and_checks": ["Plane-wave PAW DFT in our DFT code, in periodic amorphous cells of about 72 metal atoms that a learned potential quenched and r²SCAN relaxed. r²SCAN found the structures, and the hybrids are single points there. DD-PBE0 has 1/ε∞ of exact exchange, and HISS is a double range-separated hybrid. Each site is an O that was chosen beside its cell's widest void. \"HSE06, relaxed\" is no single point, but has each structure converged again in HSE06. At each charge DFT relaxed starting structures about the site. Where a first round of those gave a form of the wanted sort, with an even number of electrons, a learned potential proposed more. The lowest form of that sort was taken, which needn't be the lowest in the cell. Where hops were searched, it then settled, step by step, into any lower minimum that it reaches with its charge kept, either over less than 0.2 eV or, if that minimum is no hop away, by a way no higher than its lowest hop. The film wasn't annealed about it. Only the neutral molecule was searched, whole or split into two hydroxyls. For those, each H in turn was also tried on every O within 6 Å of the chosen one, so they needn't be neighbours. The first starts lay within about 3.5 Å of the chosen O, and were followed wherever they relaxed to. No dispersion correction was added, which would lower a molecule's energy in the film. Its turning and rattling are treated as harmonic vibrations, which is crude in a wide void. A formation energy counts from the free molecule at rest. A site that has no such form, as one that traps nothing, has no value. At 30 sites of ten such defects in three compositions, r²SCAN's search was repeated with up to twice the starts and other random shakes. Of their 55 forms, 51 kept their energy within 0.05 eV. The other four differed by 0.3 to 0.5 eV (20 to 35% of r²SCAN's mean gap), two each way, so a search can miss a lower form. In cells four times as large, relaxed again in r²SCAN at the lower cutoff and with no new search, 55 formation energies moved by 0.13 eV, and 39 levels by 0.12 (root mean squares; both about 9% of that gap). Those of charged added O, of two holes and of two trapped electrons moved by up to 0.5. At the same structures, 16 r²SCAN levels differed in VASP by 0.04 eV, and 47 formation energies by 0.08 (root mean squares; 3 and 6% of that gap). No energy or level of this defect in an amorphous film was compared with a measurement, so those and their trends with composition are unchecked. In crystals, the enthalpies of making Zn(OH)₂, GaOOH and In(OH)₃ from their metals' oxides and water vapour were compared with measured ones, at 298 K and with r²SCAN's harmonic modes. HSE06's were 20% off (0.14 eV for each H₂O; a root mean square), within our bar of 0.2 eV, DD-PBE0's 19%, HISS's 18% and r²SCAN's 6%. HSE06's changes between metals were off by 97% of the measured changes (0.2 eV), which misses our bar of 50%, mostly as it binds GaOOH's water too weakly. The other hybrids' were about as far off, and r²SCAN's by 25%."], "members": [{"member": "cell 1, site 87", "r²SCAN": -1.89, "HSE06": -1.54, "DD-PBE0": -1.55, "HISS": -1.53, "HSE06, relaxed": -1.54}, {"member": "cell 2, site 152", "r²SCAN": -1.26, "HSE06": -0.93, "DD-PBE0": -0.98, "HISS": -1.06, "HSE06, relaxed": -0.93}, {"member": "cell 3, site 89", "r²SCAN": -1.52, "HSE06": -1.25, "DD-PBE0": -1.28, "HISS": -1.35, "HSE06, relaxed": -1.25}, {"member": "cell 4, site 123", "r²SCAN": -1.87, "HSE06": -1.63, "DD-PBE0": -1.72, "HISS": -2.01, "HSE06, relaxed": -1.61}, {"member": "cell 5, site 142", "r²SCAN": -0.95, "HSE06": -0.71, "DD-PBE0": -0.82, "HISS": -1.17, "HSE06, relaxed": -0.71}, {"member": "cell 6, site 107", "r²SCAN": -0.79, "HSE06": -0.53, "DD-PBE0": -0.59, "HISS": -0.7, "HSE06, relaxed": -0.54}, {"member": "cell 7, site 131", "r²SCAN": -0.94, "HSE06": -0.6, "DD-PBE0": -0.61, "HISS": -0.65, "HSE06, relaxed": -0.6}, {"member": "cell 8, site 103", "r²SCAN": -1.05, "HSE06": -0.73, "DD-PBE0": -0.77, "HISS": -0.85, "HSE06, relaxed": -0.73}], "agreement": {"margin": 0.05, "all methods": {"on_each_member's_sign": {"agree": 8, "disagree": 0}, "on_each_pair's_order": {"agree": 23, "disagree": 2, "too_close_to_tell": 3}}, "HSE06 against r²SCAN": {"on_each_member's_sign": {"agree": 8, "disagree": 0}, "on_each_pair's_order": {"agree": 25, "disagree": 0, "too_close_to_tell": 3}, "mean_difference": 0.294, "mean_absolute_difference_as_percent_of_the_mean_size": 22.9, "mean_absolute_difference_in_changes_between_members_as_percent_of_their_mean_size": 10.7}, "DD-PBE0 against r²SCAN": {"on_each_member's_sign": {"agree": 8, "disagree": 0}, "on_each_pair's_order": {"agree": 24, "disagree": 0, "too_close_to_tell": 4}, "mean_difference": 0.244, "mean_absolute_difference_as_percent_of_the_mean_size": 19.0, "mean_absolute_difference_in_changes_between_members_as_percent_of_their_mean_size": 18.6}, "HISS against r²SCAN": {"on_each_member's_sign": {"agree": 8, "disagree": 0}, "on_each_pair's_order": {"agree": 23, "disagree": 2, "too_close_to_tell": 3}, "mean_difference": 0.119, "mean_absolute_difference_as_percent_of_the_mean_size": 16.3, "mean_absolute_difference_in_changes_between_members_as_percent_of_their_mean_size": 46.0}, "HSE06, relaxed against r²SCAN": {"on_each_member's_sign": {"agree": 8, "disagree": 0}, "on_each_pair's_order": {"agree": 25, "disagree": 0, "too_close_to_tell": 3}, "mean_difference": 0.295, "mean_absolute_difference_as_percent_of_the_mean_size": 23.0, "mean_absolute_difference_in_changes_between_members_as_percent_of_their_mean_size": 10.4}}}, {"quantity": "the formation energy at charge 0, as a whole molecule, in eV", "methods_and_checks": ["Plane-wave PAW DFT in our DFT code, in periodic amorphous cells of about 72 metal atoms that a learned potential quenched and r²SCAN relaxed. r²SCAN found the structures, and the hybrids are single points there. DD-PBE0 has 1/ε∞ of exact exchange, and HISS is a double range-separated hybrid. Each site is an O that was chosen beside its cell's widest void. \"HSE06, relaxed\" is no single point, but has each structure converged again in HSE06. At each charge DFT relaxed starting structures about the site. Where a first round of those gave a form of the wanted sort, with an even number of electrons, a learned potential proposed more. The lowest form of that sort was taken, which needn't be the lowest in the cell. Where hops were searched, it then settled, step by step, into any lower minimum that it reaches with its charge kept, either over less than 0.2 eV or, if that minimum is no hop away, by a way no higher than its lowest hop. The film wasn't annealed about it. Only the neutral molecule was searched, whole or split into two hydroxyls. For those, each H in turn was also tried on every O within 6 Å of the chosen one, so they needn't be neighbours. The first starts lay within about 3.5 Å of the chosen O, and were followed wherever they relaxed to. No dispersion correction was added, which would lower a molecule's energy in the film. Its turning and rattling are treated as harmonic vibrations, which is crude in a wide void. A formation energy counts from the free molecule at rest. A site that has no such form, as one that traps nothing, has no value. At 30 sites of ten such defects in three compositions, r²SCAN's search was repeated with up to twice the starts and other random shakes. Of their 55 forms, 51 kept their energy within 0.05 eV. The other four differed by 0.3 to 0.5 eV (20 to 35% of r²SCAN's mean gap), two each way, so a search can miss a lower form. In cells four times as large, relaxed again in r²SCAN at the lower cutoff and with no new search, 55 formation energies moved by 0.13 eV, and 39 levels by 0.12 (root mean squares; both about 9% of that gap). Those of charged added O, of two holes and of two trapped electrons moved by up to 0.5. At the same structures, 16 r²SCAN levels differed in VASP by 0.04 eV, and 47 formation energies by 0.08 (root mean squares; 3 and 6% of that gap). No energy or level of this defect in an amorphous film was compared with a measurement, so those and their trends with composition are unchecked. In crystals, the enthalpies of making Zn(OH)₂, GaOOH and In(OH)₃ from their metals' oxides and water vapour were compared with measured ones, at 298 K and with r²SCAN's harmonic modes. HSE06's were 20% off (0.14 eV for each H₂O; a root mean square), within our bar of 0.2 eV, DD-PBE0's 19%, HISS's 18% and r²SCAN's 6%. HSE06's changes between metals were off by 97% of the measured changes (0.2 eV), which misses our bar of 50%, mostly as it binds GaOOH's water too weakly. The other hybrids' were about as far off, and r²SCAN's by 25%."], "members": [{"member": "cell 1, site 87", "r²SCAN": -0.78, "HSE06": -0.44, "DD-PBE0": -0.47, "HISS": -0.52, "HSE06, relaxed": -0.44}, {"member": "cell 2, site 152", "r²SCAN": -0.86, "HSE06": -0.55, "DD-PBE0": -0.6, "HISS": -0.71, "HSE06, relaxed": -0.55}, {"member": "cell 3, site 89", "r²SCAN": -0.96, "HSE06": -0.67, "DD-PBE0": -0.7, "HISS": -0.75, "HSE06, relaxed": -0.67}, {"member": "cell 4, site 123", "r²SCAN": -1.2, "HSE06": -1.02, "DD-PBE0": -1.06, "HISS": -1.17, "HSE06, relaxed": -0.99}, {"member": "cell 5, site 142", "r²SCAN": -0.68, "HSE06": -0.42, "DD-PBE0": -0.47, "HISS": -0.6, "HSE06, relaxed": -0.42}, {"member": "cell 6, site 107", "r²SCAN": -0.79, "HSE06": -0.52, "DD-PBE0": -0.57, "HISS": -0.67, "HSE06, relaxed": -0.52}, {"member": "cell 7, site 131", "r²SCAN": -0.92, "HSE06": -0.6, "DD-PBE0": -0.61, "HISS": -0.64, "HSE06, relaxed": -0.61}, {"member": "cell 8, site 103", "r²SCAN": -0.52, "HSE06": -0.15, "DD-PBE0": -0.18, "HISS": -0.16, "HSE06, relaxed": -0.15}], "agreement": {"margin": 0.05, "all methods": {"on_each_member's_sign": {"agree": 8, "disagree": 0}, "on_each_pair's_order": {"agree": 20, "disagree": 2, "too_close_to_tell": 6}}, "HSE06 against r²SCAN": {"on_each_member's_sign": {"agree": 8, "disagree": 0}, "on_each_pair's_order": {"agree": 23, "disagree": 0, "too_close_to_tell": 5}, "mean_difference": 0.292, "mean_absolute_difference_as_percent_of_the_mean_size": 34.9, "mean_absolute_difference_in_changes_between_members_as_percent_of_their_mean_size": 28.6}, "DD-PBE0 against r²SCAN": {"on_each_member's_sign": {"agree": 8, "disagree": 0}, "on_each_pair's_order": {"agree": 22, "disagree": 0, "too_close_to_tell": 6}, "mean_difference": 0.256, "mean_absolute_difference_as_percent_of_the_mean_size": 30.6, "mean_absolute_difference_in_changes_between_members_as_percent_of_their_mean_size": 32.6}, "HISS against r²SCAN": {"on_each_member's_sign": {"agree": 8, "disagree": 0}, "on_each_pair's_order": {"agree": 20, "disagree": 2, "too_close_to_tell": 6}, "mean_difference": 0.186, "mean_absolute_difference_as_percent_of_the_mean_size": 22.2, "mean_absolute_difference_in_changes_between_members_as_percent_of_their_mean_size": 57.0}, "HSE06, relaxed against r²SCAN": {"on_each_member's_sign": {"agree": 8, "disagree": 0}, "on_each_pair's_order": {"agree": 24, "disagree": 0, "too_close_to_tell": 4}, "mean_difference": 0.295, "mean_absolute_difference_as_percent_of_the_mean_size": 35.2, "mean_absolute_difference_in_changes_between_members_as_percent_of_their_mean_size": 25.0}}}, {"quantity": "the energy of the lowest two hydroxyls over the lowest whole molecule's, in eV", "methods_and_checks": ["Plane-wave PAW DFT in our DFT code, in periodic amorphous cells of about 72 metal atoms that a learned potential quenched and r²SCAN relaxed. r²SCAN found the structures, and the hybrids are single points there. DD-PBE0 has 1/ε∞ of exact exchange, and HISS is a double range-separated hybrid. Each site is an O that was chosen beside its cell's widest void. \"HSE06, relaxed\" is no single point, but has each structure converged again in HSE06. At each charge DFT relaxed starting structures about the site. Where a first round of those gave a form of the wanted sort, with an even number of electrons, a learned potential proposed more. The lowest form of that sort was taken, which needn't be the lowest in the cell. Where hops were searched, it then settled, step by step, into any lower minimum that it reaches with its charge kept, either over less than 0.2 eV or, if that minimum is no hop away, by a way no higher than its lowest hop. The film wasn't annealed about it. Only the neutral molecule was searched, whole or split into two hydroxyls. For those, each H in turn was also tried on every O within 6 Å of the chosen one, so they needn't be neighbours. The first starts lay within about 3.5 Å of the chosen O, and were followed wherever they relaxed to. No dispersion correction was added, which would lower a molecule's energy in the film. Its turning and rattling are treated as harmonic vibrations, which is crude in a wide void. A formation energy counts from the free molecule at rest. A site that has no such form, as one that traps nothing, has no value. At 30 sites of ten such defects in three compositions, r²SCAN's search was repeated with up to twice the starts and other random shakes. Of their 55 forms, 51 kept their energy within 0.05 eV. The other four differed by 0.3 to 0.5 eV (20 to 35% of r²SCAN's mean gap), two each way, so a search can miss a lower form. In cells four times as large, relaxed again in r²SCAN at the lower cutoff and with no new search, 55 formation energies moved by 0.13 eV, and 39 levels by 0.12 (root mean squares; both about 9% of that gap). Those of charged added O, of two holes and of two trapped electrons moved by up to 0.5. At the same structures, 16 r²SCAN levels differed in VASP by 0.04 eV, and 47 formation energies by 0.08 (root mean squares; 3 and 6% of that gap). No energy or level of this defect in an amorphous film was compared with a measurement, so those and their trends with composition are unchecked. In crystals, the enthalpies of making Zn(OH)₂, GaOOH and In(OH)₃ from their metals' oxides and water vapour were compared with measured ones, at 298 K and with r²SCAN's harmonic modes. HSE06's were 20% off (0.14 eV for each H₂O; a root mean square), within our bar of 0.2 eV, DD-PBE0's 19%, HISS's 18% and r²SCAN's 6%. HSE06's changes between metals were off by 97% of the measured changes (0.2 eV), which misses our bar of 50%, mostly as it binds GaOOH's water too weakly. The other hybrids' were about as far off, and r²SCAN's by 25%."], "members": [{"member": "cell 1, site 87", "r²SCAN": -1.11, "HSE06": -1.1, "DD-PBE0": -1.09, "HISS": -1.01, "HSE06, relaxed": -1.1}, {"member": "cell 2, site 152", "r²SCAN": -0.41, "HSE06": -0.38, "DD-PBE0": -0.38, "HISS": -0.35, "HSE06, relaxed": -0.38}, {"member": "cell 3, site 89", "r²SCAN": -0.56, "HSE06": -0.57, "DD-PBE0": -0.58, "HISS": -0.6, "HSE06, relaxed": -0.57}, {"member": "cell 4, site 123", "r²SCAN": -0.66, "HSE06": -0.62, "DD-PBE0": -0.67, "HISS": -0.84, "HSE06, relaxed": -0.62}, {"member": "cell 5, site 142", "r²SCAN": -0.26, "HSE06": -0.29, "DD-PBE0": -0.35, "HISS": -0.56, "HSE06, relaxed": -0.29}, {"member": "cell 6, site 107", "r²SCAN": 0.0, "HSE06": -0.01, "DD-PBE0": -0.02, "HISS": -0.03, "HSE06, relaxed": -0.02}, {"member": "cell 7, site 131", "r²SCAN": -0.02, "HSE06": 0.01, "DD-PBE0": 0.0, "HISS": -0.01, "HSE06, relaxed": 0.0}, {"member": "cell 8, site 103", "r²SCAN": -0.53, "HSE06": -0.58, "DD-PBE0": -0.6, "HISS": -0.69, "HSE06, relaxed": -0.58}], "agreement": {"margin": 0.05, "all methods": {"on_each_member's_sign": {"agree": 6, "disagree": 0, "too_close_to_tell": 2}, "on_each_pair's_order": {"agree": 22, "disagree": 1, "too_close_to_tell": 5}}, "HSE06 against r²SCAN": {"on_each_member's_sign": {"agree": 6, "disagree": 0, "too_close_to_tell": 2}, "on_each_pair's_order": {"agree": 24, "disagree": 0, "too_close_to_tell": 4}, "mean_difference": 0.00125, "mean_absolute_difference_as_percent_of_the_mean_size": 5.9, "mean_absolute_difference_in_changes_between_members_as_percent_of_their_mean_size": 8.9}, "DD-PBE0 against r²SCAN": {"on_each_member's_sign": {"agree": 6, "disagree": 0, "too_close_to_tell": 2}, "on_each_pair's_order": {"agree": 25, "disagree": 0, "too_close_to_tell": 3}, "mean_difference": -0.0175, "mean_absolute_difference_as_percent_of_the_mean_size": 7.9, "mean_absolute_difference_in_changes_between_members_as_percent_of_their_mean_size": 11.8}, "HISS against r²SCAN": {"on_each_member's_sign": {"agree": 6, "disagree": 0, "too_close_to_tell": 2}, "on_each_pair's_order": {"agree": 24, "disagree": 1, "too_close_to_tell": 3}, "mean_difference": -0.0675, "mean_absolute_difference_as_percent_of_the_mean_size": 24.8, "mean_absolute_difference_in_changes_between_members_as_percent_of_their_mean_size": 37.7}, "HSE06, relaxed against r²SCAN": {"on_each_member's_sign": {"agree": 6, "disagree": 0, "too_close_to_tell": 2}, "on_each_pair's_order": {"agree": 24, "disagree": 0, "too_close_to_tell": 4}, "mean_difference": -0.00125, "mean_absolute_difference_as_percent_of_the_mean_size": 5.9, "mean_absolute_difference_in_changes_between_members_as_percent_of_their_mean_size": 8.9}}}]}